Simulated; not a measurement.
{"formula": "Al8O5(BO4)(BO3)3", "space_group": "C2/m", "property": "electric field gradients and quadrupole couplings", "method": {"name": "r²SCAN", "program": "dft", "known_error": "In our tests on 74 crystals, 83 quadrupole couplings of various elements lay typically 10% from the measured ones, and within 25% four times in five, though small ones can be far off."}, "notes": ["The gradients are for atoms at rest. Vzz is the tensor's principal value of largest size. A coupling is the size of eQVzz/h, for the isotope's tabulated quadrupole moment Q (Stone, IAEA, INDC(NDS)-0833, 2021). A site's number counts its element's sites in the structure's order.", "The remaining notes are on the crystal's structure and ground state.", "The gap in r²SCAN is typically 20 to 30% too narrow, by our tests."], "caution": "Some of these results are doubtful; see the notes after them.", "structure": {"cell": {"a": 14.753, "b": 5.536, "c": 15.057, "beta": 91.1}, "sites": [["Al", "4e", 0.25, 0.25, 0], ["Al", "4f", 0.25, 0.25, 0.5], ["Al", "4i", 0.0694, 0, 0.0687], ["Al", "4i", 0.1704, 0, 0.3442], ["Al", "4i", 0.3062, 0, 0.1583], ["Al", "4i", 0.362, 0, 0.3371], ["Al", "8j", 0.0014, 0.2439, 0.7554], ["B", "4i", 0.1115, 0, 0.6127], ["B", "4i", 0.1234, 0, 0.8827], ["B", "4i", 0.3726, 0, 0.6304], ["B", "4i", 0.3986, 0, 0.8963], ["O", "4i", 0.0565, 0, 0.9512], ["O", "4i", 0.0703, 0, 0.2835], ["O", "4i", 0.0734, 0, 0.7992], ["O", "4i", 0.1798, 0, 0.5516], ["O", "4i", 0.1962, 0, 0.0622], ["O", "4i", 0.2591, 0, 0.2674], ["O", "4i", 0.2902, 0, 0.4329], ["O", "4i", 0.3328, 0, 0.9584], ["O", "4i", 0.4193, 0, 0.2239], ["O", "4i", 0.4334, 0, 0.6994], ["O", "8j", 0.0656, 0.2843, 0.1355], ["O", "8j", 0.0789, 0.2174, 0.6435], ["O", "8j", 0.1604, 0.286, 0.4045], ["O", "8j", 0.1813, 0.2162, 0.8937]], "relaxed_in": "r²SCAN", "starting_structure": "a calculated one from the Open Quantum Materials Database"}, "values": {"sites": {"Al1": {"Vzz_1e21_V_per_m2": 2.21, "asymmetry": 0.51, "Vzz_axis": "towards a neighbouring O", "isotope": "27Al", "quadrupole_coupling_size_MHz": 7.82, "highest_NQR_line_MHz": 2.24}, "Al2": {"Vzz_1e21_V_per_m2": -2.4, "asymmetry": 0.5, "Vzz_axis": "towards a neighbouring O", "isotope": "27Al", "quadrupole_coupling_size_MHz": 8.51, "highest_NQR_line_MHz": 2.44}, "Al3": {"Vzz_1e21_V_per_m2": 1.6, "asymmetry": 0.64, "Vzz_axis": "along b", "isotope": "27Al", "quadrupole_coupling_size_MHz": 5.66, "highest_NQR_line_MHz": 1.59}, "Al4": {"Vzz_1e21_V_per_m2": -1.79, "asymmetry": 0.08, "Vzz_axis": "along a", "isotope": "27Al", "quadrupole_coupling_size_MHz": 6.34, "highest_NQR_line_MHz": 1.9}, "Al5": {"Vzz_1e21_V_per_m2": 3.36, "asymmetry": 0.71, "Vzz_axis": "towards a neighbouring O", "isotope": "27Al", "quadrupole_coupling_size_MHz": 11.9, "highest_NQR_line_MHz": 3.31}, "Al6": {"Vzz_1e21_V_per_m2": -0.83, "asymmetry": 0.6, "Vzz_axis": "towards a neighbouring O", "isotope": "27Al", "quadrupole_coupling_size_MHz": 2.95, "highest_NQR_line_MHz": 0.835}, "Al7": {"Vzz_1e21_V_per_m2": 2.72, "asymmetry": 0.64, "Vzz_axis": "towards a neighbouring O", "isotope": "27Al", "quadrupole_coupling_size_MHz": 9.64, "highest_NQR_line_MHz": 2.71}, "B1": {"Vzz_1e21_V_per_m2": 2.56, "asymmetry": 0.06, "isotope": "11B", "quadrupole_coupling_size_MHz": 2.51, "highest_NQR_line_MHz": 1.26}, "B2": {"Vzz_1e21_V_per_m2": -0.24, "asymmetry": 0.66, "isotope": "11B", "quadrupole_coupling_size_MHz": 0.232, "highest_NQR_line_MHz": 0.124}, "B3": {"Vzz_1e21_V_per_m2": 2.54, "asymmetry": 0.13, "isotope": "11B", "quadrupole_coupling_size_MHz": 2.5, "highest_NQR_line_MHz": 1.25}, "B4": {"Vzz_1e21_V_per_m2": 2.46, "asymmetry": 0.18, "isotope": "11B", "quadrupole_coupling_size_MHz": 2.41, "highest_NQR_line_MHz": 1.21}, "O1": {"Vzz_1e21_V_per_m2": -5.57, "asymmetry": 0.86, "isotope": "17O", "quadrupole_coupling_size_MHz": 3.45, "highest_NQR_line_MHz": 0.933}, "O2": {"Vzz_1e21_V_per_m2": -4.65, "asymmetry": 0.25, "isotope": "17O", "quadrupole_coupling_size_MHz": 2.88, "highest_NQR_line_MHz": 0.853}, "O3": {"Vzz_1e21_V_per_m2": 6.73, "asymmetry": 0.97, "isotope": "17O", "quadrupole_coupling_size_MHz": 4.17, "highest_NQR_line_MHz": 1.11}, "O4": {"Vzz_1e21_V_per_m2": 6.97, "asymmetry": 0.16, "isotope": "17O", "quadrupole_coupling_size_MHz": 4.31, "highest_NQR_line_MHz": 1.29}, "O5": {"Vzz_1e21_V_per_m2": 1.98, "asymmetry": 0.57, "isotope": "17O", "quadrupole_coupling_size_MHz": 1.23, "highest_NQR_line_MHz": 0.349}, "O6": {"Vzz_1e21_V_per_m2": 2.78, "asymmetry": 0.79, "isotope": "17O", "quadrupole_coupling_size_MHz": 1.72, "highest_NQR_line_MHz": 0.471}, "O7": {"Vzz_1e21_V_per_m2": 1.95, "asymmetry": 0.99, "isotope": "17O", "quadrupole_coupling_size_MHz": 1.21, "highest_NQR_line_MHz": 0.32}, "O8": {"Vzz_1e21_V_per_m2": 7.6, "asymmetry": 0.03, "isotope": "17O", "quadrupole_coupling_size_MHz": 4.71, "highest_NQR_line_MHz": 1.41}, "O9": {"Vzz_1e21_V_per_m2": 1.46, "asymmetry": 0.37, "isotope": "17O", "quadrupole_coupling_size_MHz": 0.904, "highest_NQR_line_MHz": 0.264}, "O10": {"Vzz_1e21_V_per_m2": 6.75, "asymmetry": 0.0, "isotope": "17O", "quadrupole_coupling_size_MHz": 4.18, "highest_NQR_line_MHz": 1.25}, "O11": {"Vzz_1e21_V_per_m2": 6.9, "asymmetry": 0.93, "isotope": "17O", "quadrupole_coupling_size_MHz": 4.27, "highest_NQR_line_MHz": 1.14}, "O12": {"Vzz_1e21_V_per_m2": 7.16, "asymmetry": 0.41, "isotope": "17O", "quadrupole_coupling_size_MHz": 4.43, "highest_NQR_line_MHz": 1.29}, "O13": {"Vzz_1e21_V_per_m2": 6.68, "asymmetry": 0.59, "isotope": "17O", "quadrupole_coupling_size_MHz": 4.13, "highest_NQR_line_MHz": 1.17}, "O14": {"Vzz_1e21_V_per_m2": -7.37, "asymmetry": 0.91, "isotope": "17O", "quadrupole_coupling_size_MHz": 4.56, "highest_NQR_line_MHz": 1.22}}}, "ground_state": {"method": "r²SCAN", "program": "dft", "energy_above_hull_meV_per_atom": 0, "magnetic_order": "none"}, "notes_on_the_results": {"notes": ["By Löwdin's projections, Al2's p orbital along the axis of Vzz holds 0.41 electrons, and the two across it 0.39 each on average; Al5's p orbital along the axis of Vzz holds 0.37 electrons, and the two across it 0.38 each on average; Al7's p orbital along the axis of Vzz holds 0.39 electrons, and the two across it 0.40 each on average. These counts move charge from anions to cations, so they compare only between sites with like neighbours, and to about 0.03 electron. In our tests an imbalance of under 0.2 electron followed the gradient poorly.", "Where the asymmetry is near 1, Vzz's sign and axis say little."]}, "run_times": {"this_property": ["r²SCAN single point with electric field gradients (60 atoms, 80 k-points): 23 s on 16 vCPUs (AMD EPYC).", "r²SCAN single point (60 atoms, 80 k-points): 35 s on 16 vCPUs (AMD EPYC).", "Together these used 15 vCPU-minutes."]}}